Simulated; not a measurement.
{"material": "amorphous SiO₂/largely crystalline HfO₂ with an oxide layer of 50% Al and 50% Ce, at 10.9×10¹⁴ cations/cm²", "family": "thinner and thicker dipole layers between amorphous silica and largely crystalline hafnia", "design": {"dopant": "Al", "codopant": "Ce", "share": 50, "cations": 12}, "added_cations_1e14_per_cm2": {"Al": 5.44, "Ce": 5.44}, "method": "Learned potentials made this structure. NEP89 quenched the two films, and PET-MAD relaxed them, and then, with every mass set to 25 u, melted the middle of the stack at 5000 K, held it at 3200 K for 4.5 ps, cooled it to 1400 K in 9 ps and then to 100 K, and relaxed it. r²SCAN at 500 eV (PAW, Γ point, dipole correction) then relaxed it for up to 12 steps, towards 0.12 eV/Å. Atoms tagged 0 stayed where the potentials put them, and those tagged 2 moved as one body. The undoped stacks' and crystalline oxides' values were calculated beforehand in the DFT code, with the same PAW files. A threshold shift is the vacuum step of a blank, which is the same stack with a layer of HfO₂, less this stack's. The blank's layer has as many cations as this one. What HSE06 adds to the blank is taken from a blank with eight. No cell was tested for whether bonds still join the silica to the hafnia.", "check_against_measurements": "At this dose the method failed its check. With La, Al and Y, mean shifts from the blank were 0.37 V off, where predicting no shift gives 0.29, though the three came out in the measured order. From the stack with no layer, which wasn't the check's zero, they were 0.20 V off. The measured values were interpolated or scaled from other doses, and the other elements and quantities are unchecked at this one. Measured with Al alone, in other stacks: +40 mV for each 10¹⁴/cm² (Suarez-Segovia et al., IEEE Electron Device Letters), and +0.12 V for 0.56 nm of its oxide (Zheng et al., IEEE Transactions on Electron Devices, 2022). No measured shift was compared for Ce.", "limits": "There is no silicon channel, gate metal or fixed charge, and the layer was put at the interface by hand. The potentials have no explicit long-range electrostatics. PET-MAD's energies favour large dipoles more than r²SCAN's do, so it probably exaggerates differences between layers. The slab's free faces can set its gap. The melt's height is fixed by an assumed volume for each oxide, which the added thickness mostly repeats.", "note": "This is one small glass. Its step scatters from glass to glass by 0.6 to 1.2 V, depending on the layer, so only the mean of many is a prediction. A state's shares are as the DFT code divides it among the atoms, and another division would give other shares.", "zero_of_the_shifts": "The blank only adds HfO₂ to HfO₂, which should shift nothing, yet its vacuum step lies 0.41 ± 0.05 V from that of the stack with no layer, for an unknown cause. So the zero of these shifts is unsure by about that much, and those from the blank were mostly more negative than the measured ones.", "threshold_shift_of_all_cells_V": {"mean": -0.475, "standard_error": 0.065, "cells": 122, "mean_from_the_stack_with_no_layer": -0.058}, "r2SCAN": {"vacuum_step_hafnia_less_silica_eV": -2.505, "slab_gap_eV": 1.421, "highest_filled_state_shares": {"O": 0.94, "Si": 0.03, "Hf": 0.01, "Ce": 0.01, "Al": 0.01}, "lowest_empty_state_shares": {"O": 0.04, "Si": 0.0, "Hf": 0.0, "Ce": 0.95, "Al": 0.0}, "threshold_shift_V": 0.574, "largest_force_left_eV_per_angstrom": 0.062, "dopants": {"Al": {"effective_coordination_number": 4.0, "oxygen_bond_angstrom": 1.772, "share_of_its_oxygens_on_Si": 0.45, "share_of_its_oxygens_on_Hf": 0.41}, "Ce": {"effective_coordination_number": 4.99, "oxygen_bond_angstrom": 2.233, "share_of_its_oxygens_on_Si": 0.29, "share_of_its_oxygens_on_Hf": 0.54}}, "Si_O_Si_bridges": 41, "oxygens_on_one_Si": 14, "O_O_bonds": 0}, "structure_from_the_learned_potentials": {"cell_angstrom": [10.5, 10.5, 30.0], "elements": "O O O Si O Si O Si O O O Si Si O Si O Si O O Si O O O Si Si O O O Si Si O Si O Si O Si O Si O Si O O Si O Si O O O O Si O O O O O O O O O O Si O Si O Si O O O O O Si O O O O O Hf O Hf Hf Hf Hf O O O O Hf O O Hf O O Hf O O Hf O O Hf O O O Hf O O O O Hf O Hf Hf O O O Hf O Hf O Hf O Hf O O Hf O O O O O O O O O O Hf Hf O Hf O Hf O O Hf O O O O Ce O O Al Al Al Ce Al O O Al Ce O Ce Ce O O Al O O O O O O O O O O O Ce", "tags": "000101100101110000010110110111000110101010011011010010101100001101010001111121112211212122222212221121112121221222111212111222212112112122122112111111111111111111111111111111111", "positions_angstrom": [[5.747, 2.725, 7.563], [1.735, 3.892, 5.594], [0.318, 4.396, 7.741], [6.371, 2.989, 9.104], [6.294, 5.914, 7.423], [5.499, 3.512, 12.016], [1.882, 3.916, 9.753], [0.259, 4.372, 6.114], [9.318, 0.576, 5.333], [1.814, 6.622, 16.643], [5.131, 6.697, 5.327], [10.293, 7.081, 10.974], [0.934, 5.027, 9.111], [0.554, 2.143, 11.064], [8.843, 1.992, 5.993], [10.344, 5.91, 5.71], [7.461, 5.685, 8.525], [9.013, 8.357, 5.973], [1.593, 8.544, 7.697], [6.023, 9.326, 11.191], [6.5, 4.325, 5.372], [5.715, 9.04, 9.623], [0.113, 1.589, 13.731], [5.953, 2.95, 5.974], [1.821, 7.852, 9.124], [6.31, 7.905, 11.938], [3.918, 0.04, 8.56], [0.269, 6.972, 12.493], [2.47, 7.058, 15.214], [4.306, 8.988, 8.867], [9.634, 3.344, 5.503], [9.035, 6.769, 6.175], [1.346, 0.962, 8.365], [2.03, 2.819, 10.932], [4.946, 2.119, 12.582], [6.416, 5.857, 5.794], [0.626, 8.167, 10.125], [2.049, 9.017, 6.214], [7.083, 1.676, 9.722], [10.226, 0.905, 8.396], [7.066, 6.258, 9.996], [4.352, 7.884, 7.666], [3.193, 3.701, 6.322], [1.909, 6.28, 8.79], [7.488, 6.923, 11.416], [0.735, 9.336, 5.357], [3.156, 8.404, 9.844], [6.946, 3.725, 12.712], [9.304, 1.963, 7.562], [8.168, 0.918, 10.665], [8.743, 6.346, 7.747], [9.842, 10.011, 7.669], [10.321, 5.644, 10.15], [4.4, 3.028, 5.409], [8.815, 7.753, 11.019], [3.531, 5.275, 6.803], [5.466, 3.573, 10.349], [3.142, 1.725, 10.607], [7.236, 1.981, 5.658], [2.794, 10.474, 6.322], [9.833, 9.723, 6.069], [7.792, 6.409, 5.219], [10.156, 2.365, 12.36], [8.699, 1.609, 12.053], [3.943, 6.858, 6.43], [9.5, 0.673, 9.812], [7.516, 4.09, 8.842], [3.653, 3.413, 14.991], [2.828, 7.73, 5.616], [3.059, 2.506, 7.445], [2.815, 0.906, 7.674], [7.413, 10.13, 11.236], [6.764, 0.492, 14.619], [4.036, 2.622, 19.038], [7.923, 6.155, 12.777], [1.96, 2.788, 17.464], [0.526, 5.579, 24.35], [9.032, 0.206, 16.876], [0.238, 1.33, 17.381], [4.271, 6.794, 20.577], [2.277, 8.244, 23.246], [7.525, 5.58, 24.35], [1.51, 8.303, 14.668], [7.546, 8.217, 18.852], [7.527, 6.832, 22.767], [5.772, 8.106, 21.197], [9.275, 8.243, 23.249], [6.06, 5.82, 20.13], [7.524, 4.108, 22.963], [5.773, 2.992, 23.252], [0.525, 9.359, 22.963], [9.274, 4.432, 24.778], [7.527, 0.328, 24.356], [7.523, 1.582, 22.775], [3.96, 0.058, 15.272], [0.526, 0.327, 24.357], [5.78, 9.681, 24.778], [2.276, 4.43, 24.78], [2.247, 9.205, 19.419], [0.245, 2.498, 19.169], [7.528, 9.361, 22.959], [9.618, 5.538, 14.801], [7.523, 7.266, 20.548], [9.758, 2.71, 16.344], [5.77, 1.624, 24.729], [2.463, 0.326, 12.904], [2.274, 6.872, 24.718], [0.317, 6.786, 20.679], [5.775, 6.875, 24.72], [4.024, 5.58, 24.348], [0.385, 1.119, 20.692], [4.022, 4.107, 22.96], [9.273, 9.679, 24.781], [9.277, 1.622, 24.729], [1.269, 10.3, 14.251], [9.339, 8.087, 21.174], [7.494, 1.552, 20.629], [2.273, 1.62, 24.731], [8.026, 8.957, 17.054], [5.773, 4.434, 24.774], [4.077, 1.32, 20.575], [0.757, 7.654, 18.923], [2.259, 7.753, 21.026], [2.273, 2.99, 23.255], [0.525, 6.832, 22.765], [4.026, 6.832, 22.765], [2.278, 9.678, 24.776], [2.297, 2.635, 20.996], [9.278, 6.873, 24.722], [1.504, 0.585, 16.084], [3.558, 5.217, 19.491], [0.525, 1.58, 22.773], [7.696, 2.982, 19.113], [9.64, 7.797, 16.606], [9.273, 2.992, 23.254], [2.238, 3.692, 19.262], [4.022, 1.581, 22.773], [5.778, 8.244, 23.246], [0.802, 4.948, 19.986], [4.028, 0.327, 24.356], [4.03, 9.36, 22.962], [5.898, 0.28, 19.981], [9.406, 4.062, 19.458], [0.525, 4.107, 22.963], [7.858, 3.862, 15.077], [0.758, 10.495, 18.912], [4.029, 7.578, 15.303], [3.63, 1.662, 16.564], [2.413, 5.811, 14.222], [9.27, 2.864, 21.176], [3.829, 0.91, 12.004], [9.318, 4.371, 16.063], [3.035, 4.374, 13.544], [5.689, 4.141, 18.672], [8.368, 4.566, 13.392], [5.706, 2.618, 21.13], [5.909, 5.286, 16.997], [0.277, 6.766, 17.418], [9.618, 7.57, 14.199], [6.004, 9.588, 17.155], [5.417, 9.136, 14.823], [8.543, 1.219, 14.705], [5.522, 2.741, 16.762], [4.648, 4.691, 12.823], [5.238, 9.615, 18.717], [9.076, 0.361, 20.582], [2.306, 0.034, 20.931], [7.406, 8.278, 15.25], [9.76, 9.731, 14.118], [9.774, 3.852, 12.734], [4.138, 8.212, 19.158], [4.853, 9.97, 12.05], [3.667, 0.083, 18.682], [9.802, 5.157, 17.621], [2.188, 3.513, 12.368], [8.931, 5.76, 20.338], [5.642, 4.232, 15.129]]}, "structure_after_r2SCAN": {"cell_angstrom": [10.5, 10.5, 30.0], "elements": "O O O Si O Si O Si O O O Si Si O Si O Si O O Si O O O Si Si O O O Si Si O Si O Si O Si O Si O Si O O Si O Si O O O O Si O O O O O O O O O O Si O Si O Si O O O O O Si O O O O O Hf O Hf Hf Hf Hf O O O O Hf O O Hf O O Hf O O Hf O O Hf O O O Hf O O O O Hf O Hf Hf O O O Hf O Hf O Hf O Hf O O Hf O O O O O O O O O O Hf Hf O Hf O Hf O O Hf O O O O Ce O O Al Al Al Ce Al O O Al Ce O Ce Ce O O Al O O O O O O O O O O O Ce", "tags": "000101100101110000010110110111000110101010011011010010101100001101010001111121112211212122222212221121112121221222111212111222212112112122122112111111111111111111111111111111111", "positions_angstrom": [[5.747, 2.725, 7.563], [1.735, 3.892, 5.594], [0.318, 4.396, 7.741], [6.37, 2.987, 9.075], [6.294, 5.914, 7.423], [5.463, 3.502, 11.942], [1.924, 3.972, 9.739], [0.259, 4.372, 6.114], [9.318, 0.576, 5.333], [1.675, 6.584, 16.438], [5.131, 6.697, 5.327], [10.252, 7.078, 10.911], [0.943, 5.048, 9.085], [0.529, 2.184, 10.942], [8.843, 1.992, 5.993], [10.344, 5.91, 5.71], [7.461, 5.685, 8.525], [9.013, 8.357, 5.973], [1.593, 8.544, 7.697], [6.02, 9.349, 11.152], [6.5, 4.325, 5.372], [5.722, 9.056, 9.595], [0.115, 1.629, 13.619], [5.953, 2.95, 5.974], [1.82, 7.87, 9.126], [6.278, 7.931, 11.914], [3.918, 0.04, 8.56], [0.187, 6.958, 12.441], [2.364, 7.089, 15.05], [4.299, 8.989, 8.852], [9.634, 3.344, 5.503], [9.035, 6.769, 6.175], [1.346, 0.962, 8.365], [2.025, 2.829, 10.864], [4.898, 2.127, 12.549], [6.416, 5.857, 5.794], [0.607, 8.182, 10.113], [2.049, 9.017, 6.214], [7.065, 1.662, 9.694], [10.226, 0.905, 8.396], [7.0, 6.259, 9.973], [4.352, 7.884, 7.666], [3.193, 3.701, 6.322], [1.911, 6.304, 8.787], [7.435, 6.931, 11.37], [0.735, 9.336, 5.357], [3.158, 8.415, 9.85], [6.9, 3.72, 12.662], [9.304, 1.963, 7.562], [8.155, 0.913, 10.622], [8.743, 6.346, 7.747], [9.842, 10.011, 7.669], [10.296, 5.647, 10.1], [4.4, 3.028, 5.409], [8.769, 7.744, 10.963], [3.531, 5.275, 6.803], [5.436, 3.561, 10.298], [3.141, 1.743, 10.538], [7.236, 1.981, 5.658], [2.794, 10.474, 6.322], [9.833, 9.723, 6.069], [7.792, 6.409, 5.219], [10.152, 2.411, 12.254], [8.684, 1.649, 11.986], [3.943, 6.858, 6.43], [9.49, 0.63, 9.803], [7.516, 4.09, 8.842], [3.578, 3.462, 14.911], [2.828, 7.73, 5.616], [3.059, 2.506, 7.445], [2.815, 0.906, 7.674], [7.416, 10.135, 11.242], [6.667, 0.531, 14.508], [3.906, 2.566, 18.849], [7.837, 6.143, 12.718], [1.846, 2.766, 17.287], [0.397, 5.48, 24.151], [8.925, 0.171, 16.703], [0.137, 1.251, 17.216], [4.142, 6.73, 20.378], [2.148, 8.144, 23.046], [7.396, 5.481, 24.151], [1.385, 8.318, 14.527], [7.385, 8.159, 18.655], [7.397, 6.733, 22.567], [5.642, 8.035, 21.001], [9.146, 8.144, 23.049], [5.921, 5.744, 19.96], [7.394, 4.009, 22.763], [5.643, 2.893, 23.053], [0.395, 9.259, 22.763], [9.145, 4.333, 24.578], [7.398, 0.228, 24.157], [7.394, 1.482, 22.575], [3.86, 0.132, 15.051], [0.396, 0.227, 24.157], [5.651, 9.581, 24.578], [2.146, 4.331, 24.58], [2.128, 9.134, 19.234], [0.138, 2.422, 18.989], [7.399, 9.262, 22.76], [9.494, 5.503, 14.677], [7.391, 7.196, 20.342], [9.708, 2.652, 16.182], [5.641, 1.525, 24.529], [2.394, 0.241, 12.711], [2.144, 6.773, 24.518], [0.183, 6.709, 20.482], [5.646, 6.776, 24.52], [3.895, 5.48, 24.149], [0.267, 1.035, 20.5], [3.893, 4.007, 22.76], [9.144, 9.579, 24.581], [9.148, 1.523, 24.529], [1.193, 10.303, 14.08], [9.205, 8.004, 20.979], [7.369, 1.488, 20.426], [2.143, 1.521, 24.531], [7.889, 8.943, 16.878], [5.643, 4.335, 24.575], [3.951, 1.25, 20.374], [0.644, 7.575, 18.74], [2.134, 7.679, 20.835], [2.144, 2.89, 23.056], [0.396, 6.732, 22.565], [3.896, 6.733, 22.565], [2.148, 9.578, 24.576], [2.171, 2.552, 20.813], [9.148, 6.774, 24.523], [1.424, 0.524, 15.941], [3.434, 5.157, 19.3], [0.396, 1.48, 22.574], [7.571, 2.93, 18.924], [9.502, 7.773, 16.46], [9.144, 2.892, 23.054], [2.118, 3.636, 19.091], [3.893, 1.481, 22.573], [5.649, 8.144, 23.046], [0.672, 4.856, 19.858], [3.898, 0.228, 24.156], [3.901, 9.26, 22.762], [5.777, 0.216, 19.78], [9.293, 3.984, 19.278], [0.396, 4.007, 22.763], [7.825, 3.763, 14.958], [0.638, 10.414, 18.742], [3.892, 7.672, 15.215], [3.522, 1.656, 16.415], [2.394, 5.876, 14.021], [9.139, 2.79, 20.982], [3.79, 0.915, 11.936], [9.275, 4.306, 15.913], [2.993, 4.397, 13.448], [5.572, 4.086, 18.491], [8.355, 4.577, 13.317], [5.579, 2.538, 20.934], [5.859, 5.246, 16.832], [0.152, 6.722, 17.229], [9.494, 7.588, 14.083], [5.879, 9.595, 16.958], [5.307, 9.171, 14.614], [8.478, 1.194, 14.523], [5.457, 2.713, 16.624], [4.612, 4.688, 12.736], [5.108, 9.557, 18.518], [8.949, 0.298, 20.371], [2.195, -0.054, 20.753], [7.312, 8.296, 15.061], [9.68, 9.775, 13.951], [9.737, 3.893, 12.591], [4.022, 8.15, 18.961], [4.856, 10.002, 12.017], [3.542, 0.025, 18.498], [9.726, 5.105, 17.459], [2.149, 3.452, 12.339], [8.794, 5.697, 20.102], [5.626, 4.14, 14.967]]}, "run_times": ["melt and quench of 2 cells with the learned potential PET-MAD, 64 runs (177 atoms): 2,208 to 4,843 s each on 4 vCPUs (AMD EPYC, Intel Xeon).", "r²SCAN relaxation, 127 runs (177 atoms): 506 to 12,526 s each on 16 vCPUs (AMD EPYC, Intel Xeon).", "HSE06 single point, 4 runs (177 atoms): 598 to 713 s each on 16 vCPUs (AMD EPYC).", "r²SCAN relaxation, with no result as it passed its time limit: 21,604 s on 16 vCPUs (AMD EPYC)."]}